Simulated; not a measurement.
{"material": "amorphous Si₅₅La₃₀Ti₁₀B₅ oxide", "nominal_atomic_percent": {"B": 1.77, "La": 10.62, "O": 64.6, "Si": 19.47, "Ti": 3.54}, "how_its_cells_were_made": "The learned potential PET-MAD-S 1.6 cooled 6 melts of about 99 atoms (starting temperature 4000 to 4400 K) at 110 to 120 K/ps, with its pressure corrected to DFT's, to 45% of their starting temperature, and then to 300 K in a few ps. VASP, in r²SCAN+rVV10 without spin, then relaxed each glass's atoms and volume at 0 K. Springs kept the hot anions from pairing. So fast a quench leaves more disorder than a real glass has, and the composition may really crystallise or unmix.", "cell": "Number 6 of 6. One cell's values scatter about the glass's.", "atoms_in_the_cell": {"B": 2, "La": 10, "O": 62, "Si": 19, "Ti": 3}, "structure": {"method": "A learned potential's quench, last relaxed in r²SCAN+rVV10 by our DFT code.", "cubic_cell_side_angstrom": 10.844, "positions_angstrom": {"B": [[10.18, 2.75, 6.3], [7.81, 6.46, 9.05]], "La": [[1.0, 0.18, 8.21], [9.24, 0.21, 4.86], [7.72, 4.91, 6.49], [6.26, 2.68, 0.56], [4.4, 8.9, 8.58], [3.49, 7.09, 1.51], [5.09, 10.35, 3.65], [0.06, 4.61, 8.99], [10.06, 7.95, 7.04], [7.98, 7.39, 3.42]], "O": [[9.13, 1.05, 9.18], [4.06, 2.78, 3.57], [3.17, 10.61, 4.77], [0.82, 6.79, 8.6], [10.0, 8.2, 4.51], [4.19, 4.93, 2.34], [9.34, 7.39, 1.58], [6.24, 3.41, 5.39], [7.88, 7.42, 9.99], [5.22, 1.07, 6.03], [8.53, 1.33, 0.9], [1.04, 6.73, 5.45], [4.15, 0.09, 10.4], [0.76, 0.3, 3.74], [7.02, 1.1, 4.17], [5.96, 5.86, 4.54], [10.65, 9.07, 9.06], [6.54, 9.48, 7.51], [3.42, 5.74, 5.06], [3.91, 2.69, 7.68], [5.28, 4.42, 10.39], [10.55, 2.85, 0.02], [1.77, 1.22, 10.02], [5.11, 7.7, 6.24], [5.99, 1.05, 8.49], [4.38, 7.8, 3.67], [7.78, 7.33, 6.3], [5.89, 0.4, 1.51], [2.31, 8.92, 9.4], [9.23, 5.36, 4.61], [4.29, 9.18, 1.48], [2.43, 0.24, 1.59], [6.58, 5.95, 8.64], [7.78, 1.6, 6.59], [0.84, 9.81, 6.02], [10.05, 3.9, 2.55], [9.8, 3.84, 7.02], [6.13, 9.36, 10.36], [0.95, 7.57, 0.34], [10.54, 5.27, 0.53], [1.76, 4.54, 1.47], [4.24, 5.26, 8.06], [2.02, 4.52, 6.85], [10.68, 0.06, 1.29], [8.66, 10.17, 2.82], [6.74, 7.95, 1.58], [8.09, 3.3, 10.06], [1.0, 4.39, 4.46], [3.52, 0.07, 7.75], [10.81, 1.67, 6.73], [1.67, 8.71, 3.76], [0.67, 6.63, 2.75], [4.5, 6.95, 10.11], [8.91, 6.05, 8.37], [2.21, 4.0, 9.32], [9.82, 2.78, 4.91], [6.85, 9.18, 4.82], [8.94, 10.13, 7.04], [6.66, 3.78, 2.6], [8.54, 9.65, 0.25], [3.7, 2.36, 0.74], [1.14, 2.36, 2.09]], "Si": [[5.17, 10.17, 0.58], [9.06, 10.67, 1.37], [6.55, 1.82, 5.49], [0.28, 3.78, 1.32], [1.69, 10.09, 4.68], [3.13, 4.07, 8.04], [6.64, 8.48, 6.25], [2.94, 1.0, 0.2], [7.4, 8.49, 0.24], [5.12, 5.62, 9.41], [10.22, 4.18, 4.12], [0.96, 8.07, 9.59], [4.67, 6.81, 4.88], [9.11, 2.14, 10.42], [1.9, 5.32, 5.46], [0.57, 7.58, 4.08], [4.62, 1.22, 7.56], [1.0, 0.73, 2.17], [10.72, 6.71, 1.28]], "Ti": [[7.78, 0.34, 7.99], [5.41, 4.12, 3.68], [3.1, 3.43, 2.13]]}}, "density": {"method": "The volume that VASP's r²SCAN+rVV10 gave after the learned potential's quench.", "known_error": "It was 4% from the measured density (root mean square) in 45 oxide glasses and dense films.", "g_per_cm3": 4.01}, "thermal_conductivity": {"method": "Calculated by the harmonic theory of Allen and Feldman, in r²SCAN+rVV10 without spin, by our plane-wave PAW DFT code. That relaxed the cell's atoms again at its volume, to 0.003 eV/Å, and found its force constants by perturbation theory, at 500 eV and Γ. They were interpolated to 4×4×4 wavevectors, with the long-ranged forces of the Born charges. A mode's diffusivity sums its couplings to the others by the heat flux, and we gave that sum's delta function a Gaussian's standard deviation of 1.4 meV, which is four spacings of the lower half of the modes. The modes have Bose–Einstein statistics, and the structure is frozen at every temperature. Anharmonicity, the long free paths of sound waves, any electrons' heat and a film's interfaces are left out.", "known_error": "It usually reads low, and it failed its check on films. For about 55 bulk oxide glasses at room temperature, it gave a median 0.8 of the measured value, and 0.65 to 1.1 for eight in ten. About a quarter of those were measured as diffusivities, which we multiplied by our own heat capacities. For 19 oxide and nitride films the median was 0.8 too, but that range was 0.5 to 1.6, and it predicted the changes between one laboratory's films no better than assuming none. In–Zn and In–Ga–Zn oxides read 0.45 to 0.75, and no oxide of Hf or Zr could be checked. Other temperatures are nearly unchecked, and the cold values can be much lower still, as Si₃N₄'s was at 100 K.", "at_300_k_w_per_m_k": 0.684, "along_x_y_and_z_at_300_k_w_per_m_k": [0.66, 0.744, 0.647], "by_temperature_w_per_m_k": {"100 K": 0.365, "150 K": 0.488, "200 K": 0.575, "250 K": 0.637, "300 K": 0.684, "400 K": 0.748, "500 K": 0.788, "600 K": 0.814}}, "dielectric_response": {"method": "Perturbation theory in r²SCAN+rVV10 by our DFT code, on a shifted 2×2×2 mesh, with the ions' part from the harmonic modes at Γ. One soft mode can dominate that part in a cell.", "known_error": "These weren't themselves checked against measurements. In 356 oxide cells both constants were a median 2% above those of a method in VASP, whose static constant erred by about 25% against measured oxides. That one was 1.6 to 1.8 times too high for five of nine films with much La or Zr, and only 0.4 to 0.6 of the four highest measured constants, those of Nb₂O₅, SrTa₂O₆, LaLuO₃ and a bismuth borate.", "electronic_dielectric_constant": 3.13, "static_dielectric_constant": 10.9, "mean_born_charges_e": {"B": 2.27, "La": 4.06, "O": -1.95, "Si": 3.37, "Ti": 4.02}}, "run_times": ["r²SCAN+rVV10 relaxation, perturbation theory with a field and Allen–Feldman sums in our DFT code (96 atoms): 431 s on 16 vCPUs (AMD EPYC)."]}